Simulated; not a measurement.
{"formula": "Tl3YSc2Te6", "space_group": "C2/m", "property": "effective masses", "method": {"name": "r²SCAN+rVV10 without spin–orbit coupling or phonons, as the bare bands' conductivity masses, averaged over each edge's carriers at 300 K", "program": "The DFT code and BoltzTraP2 26.3.1", "known_error": "In our tests against HSE06 with spin–orbit coupling, r²SCAN's mean masses were 8% off for the electrons of 12 semiconductors and 13% off for the holes of nine, which were mostly too light."}, "notes": ["A carrier's mass is the harmonic mean over directions.", "The distance to the next band is the least at one k-point, among the states within 0.1 eV of the edge.", "Spin–orbit coupling on its heavy atoms can change the masses markedly.", "Coordinates of k are in the reciprocal axes of the conventional cell.", "The remaining notes are on the crystal's structure and ground state.", "The ground state's two gaps alone don't show whether spin–orbit coupling has inverted the bands.", "With spin–orbit coupling a gap in r²SCAN+rVV10 is usually too narrow, unless the bands are inverted, so it needn't be nearer the real one than the gap without."], "caution": "Some of these results are doubtful; see the notes after them.", "values": {"electron_mass_mₑ": 0.89, "electron_masses_by_direction_mₑ": {"along a": 0.56, "along b": 0.65, "normal to the ab plane": 23}, "electron_density_of_states_mass_mₑ": 4.0, "effective_density_of_conduction_states_at_300_K_per_cm3": 2e+20, "conduction_bottom_at": "zone-boundary point k = (0, 1, 0.5)", "distance_to_the_next_conduction_band_eV": 0.03, "hole_mass_mₑ": 0.21, "hole_masses_by_direction_mₑ": {"at 2° from the normal to the ab plane": 0.13, "across that direction": 0.28}, "hole_density_of_states_mass_mₑ": 0.21, "effective_density_of_valence_states_at_300_K_per_cm3": 2.4e+18, "valence_top_at": "zone-boundary point k = (0, 0, 0.5)", "distance_to_the_next_valence_band_eV": 0.92}, "structure": {"cell": {"a": 7.435, "b": 12.866, "c": 8.428, "beta": 107.08}, "sites": [["Tl", "2a", 0, 0, 0], ["Tl", "4g", 0, 0.3385, 0], ["Y", "2d", 0, 0.5, 0.5], ["Sc", "4h", 0, 0.1674, 0.5], ["Te", "4i", 0.2228, 0, 0.7053], ["Te", "8j", 0.2425, 0.3274, 0.7097]], "relaxed_in": "r²SCAN+rVV10", "starting_structure": "a calculated one from the Alexandria database"}, "ground_state": {"method": "r²SCAN+rVV10", "program": "dft", "energy_above_hull_meV_per_atom": 5, "magnetic_order": "none"}, "notes_on_the_results": {"notes": ["HSE06 puts the conduction bottom near k = (0.51, 0.49, −0.28), so the electrons' masses may differ from these.", "The remaining notes are on the crystal's structure and ground state.", "In r²SCAN+rVV10, a gap as narrow as this crystal's is often half the real one, or less."]}, "run_times": {"this_property": ["r²SCAN+rVV10 single point with band energies, 6 runs (12 atoms, 63 k-points): from 12 s (bands at 55 k-points) to 58 s (bands at 262 k-points) on 16 vCPUs, summing to 3.4 min.", "BoltzTraP2, band interpolation and Boltzmann transport (12 atoms, 4 bands, 676 irreducible k-points): 25 s on 4 vCPUs (Intel Xeon).", "Together these used 56 vCPU-minutes."]}}